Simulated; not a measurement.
{"formula": "SrCaLa", "space_group": "P4/nmm", "property": "relaxed structure and formation energy", "method": {"name": "r²SCAN", "program": "dft", "known_error": "On alloys and other crystals with few anions or none in our tests, it missed measured formation enthalpies by 0.05 eV per atom and volumes by 1.5% on average. Its competing phases and elements may have used any of our builds. Put on one zero, their energies agreed within 0.13 meV per atom in nine of ten, but about one magnetic run in fifty ended in another state."}, "notes": ["A learned potential took the relaxation's first steps, and DFT finished it. No distortion of lower symmetry was looked for, except any that an order of spins or orbitals brings, so the crystal may be unstable against one.", "The hull is built from a list of measured and predicted phases of these elements, in the same method. Most of those were relaxed by a learned potential and then loosely by DFT, which in a few left the potential's cell as it was.", "The states at the Fermi level are averaged over about 0.1 eV.", "Our list of phases has no other structure of this formula, so none was compared.", "r²SCAN can give a metal moments that are too large, or that the real one lacks, and can choose the wrong order."], "caution": "Some of these results are doubtful; see the notes after them.", "structure": {"origin_choice": 2, "cell": {"a": 3.977, "c": 17.357}, "sites": [["Sr", "2c", 0.25, 0.25, 0.0956], ["Ca", "2c", 0.25, 0.25, 0.7271], ["La", "2c", 0.25, 0.25, 0.4301]], "relaxed_in": "r²SCAN", "before_relaxation": {"source": "a calculated one from the Alexandria database", "space_group": "P4/nmm", "origin_choice": 2, "cell": {"a": 3.945, "c": 17.025}, "sites": [["Sr", "2c", 0.25, 0.25, 0.0952], ["Ca", "2c", 0.25, 0.25, 0.7277], ["La", "2c", 0.25, 0.25, 0.4315]]}}, "values": {"formation_energy_eV_per_atom": 0.029, "energy_above_hull_meV_per_atom": 34, "cohesive_energy_eV_per_atom": 2.57, "band_gap_eV": 0.0, "states_at_fermi_level_per_eV_per_atom": 1.12, "unenhanced_sommerfeld_coefficient_mJ_per_K2_per_mol_of_atoms": 2.64, "density_g_per_cm3": 3.22, "volume_Å3_per_atom": 45.76, "magnetic_order": "antiferromagnetic", "kind_of_order_is_decided_in_this_method": true, "net_moment_μB_per_formula_unit": 0.0, "dimensions_of_bonding": 3, "is_polar": false, "nearest_neighbours_Å": {"La–La": 3.72, "Ca–La": 3.92, "Sr–Sr": 3.98}, "neighbours": {"Sr": "8 Sr (4 at 3.98 and 4 at 4.35 Å) and 4 Ca at 4.17 Å [cuboctahedron]", "Ca": "4 La at 3.92 Å, 4 Ca at 3.98 Å and 4 Sr at 4.17 Å [cuboctahedron]", "La": "8 La (4 at 3.72 and 4 at 3.98 Å) and 4 Ca at 3.92 Å [cuboctahedron]"}, "energy_above_that_mixture_meV_per_atom": 34}, "notes_on_the_results": {"notes": ["The formation energy is relative to fcc Sr (ferromagnetic in r²SCAN, unlike the real metal; the moments lower that metal by about 8 meV per Sr atom), fcc Ca and double hcp La.", "In its magnetic order, a distortion strains the crystal by up to 0.2%, which is averaged out in the structure that is given."]}, "run_times": {"relaxation_and_ground_state": ["The learned potential PET-MAD, first guess at the structure, which DFT may not use (6 atoms): 11 s on 4 vCPUs (AMD EPYC).", "r²SCAN single point, 8 runs: from 9 s (6 atoms, 32 k-points, spin-polarised) to 48 s (12 atoms, 81 k-points, spin-polarised, light settings) on 4 vCPUs (AMD EPYC), summing to 3.3 min.", "r²SCAN single point, 2 runs (12 atoms, 64 k-points, spin-polarised, light settings): 14 to 24 s each on 16 vCPUs (AMD EPYC).", "r²SCAN relaxation, 6 runs (spin-polarised): from 26 s (6 atoms, 196 k-points, 6 steps) to 86 s (12 atoms, 80 k-points, 6 steps) on 16 vCPUs, summing to 6.1 min.", "r²SCAN single point with band energies (12 atoms, 200 k-points, bands at 148 k-points, spin-polarised): 2.3 min on 16 vCPUs (AMD EPYC).", "Together these used 2.6 vCPU-hours."]}}